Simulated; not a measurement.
{"series": "Loss of F from MCp2F as a radical, in the gas", "what_changes": "the central atom, M", "about": "These values are gathered from the members' own records, and the series may have further members that aren't given here. A pair of members is compared in the methods that have both. The methods disagree on it if two put it in opposite orders, each by more than any stated margin, and it's otherwise too close to tell if one is within that margin. Signs are counted likewise. A percentage is null where the mean size is within the margin. Agreement between methods doesn't show that they're right.", "quantities": [{"quantity": "the reaction's enthalpy at 298 K, in kJ/mol", "methods_and_checks": ["Single points, in Gaussian bases, on PBE0-D3(BJ) structures, with shared vibrational and spin–orbit terms. CCSD(T) is in a triple-zeta basis, with MP2's correction to quadruple zeta. A member may never have been made. The check that follows covers only the members that are marked as within it. On 30 measured transition metals' bond enthalpies (nearly all to F, Cl or methyl, and none of them to Zr or Hf), ωB97M-V is off by a mean of 18 kJ/mol (4.8%), and passes the marks that were set beforehand."], "members": [{"member": "ScCp2F", "ωB97M-V": 616.2, "PBE0-D3(BJ)": 603.7, "r²SCAN-D4": 625.8, "ωB97M(2)": 627.6, "CCSD(T)": 630.7}, {"member": "YCp2F", "note": "The DFT code warned of YCp2 in CCSD(T) (large singles), so that method's value is less sure.", "ωB97M-V": 668.1, "PBE0-D3(BJ)": 645.5, "r²SCAN-D4": 659.5, "ωB97M(2)": 653.9, "CCSD(T)": 659.7}, {"member": "LaCp2F", "note": "CCSD(T) is unsure for LaCp2, whose T1 diagnostic is 0.070.", "ωB97M-V": 660.6, "PBE0-D3(BJ)": 632.7, "r²SCAN-D4": 644.6, "ωB97M(2)": 644.5, "CCSD(T)": 649.2}], "agreement": {"margin": 4.0, "all methods": {"on_each_member's_sign": {"agree": 3, "disagree": 0}, "on_each_pair's_order": {"agree": 3, "disagree": 0}}, "PBE0-D3(BJ) against ωB97M-V": {"on_each_member's_sign": {"agree": 3, "disagree": 0}, "on_each_pair's_order": {"agree": 3, "disagree": 0}, "mean_difference": -21.0, "mean_absolute_difference_as_percent_of_the_mean_size": 3.2, "mean_absolute_difference_in_changes_between_members_as_percent_of_their_mean_size": 29.7}, "r²SCAN-D4 against ωB97M-V": {"on_each_member's_sign": {"agree": 3, "disagree": 0}, "on_each_pair's_order": {"agree": 3, "disagree": 0}, "mean_difference": -5.0, "mean_absolute_difference_as_percent_of_the_mean_size": 1.8, "mean_absolute_difference_in_changes_between_members_as_percent_of_their_mean_size": 49.3}, "ωB97M(2) against ωB97M-V": {"on_each_member's_sign": {"agree": 3, "disagree": 0}, "on_each_pair's_order": {"agree": 3, "disagree": 0}, "mean_difference": -6.3, "mean_absolute_difference_as_percent_of_the_mean_size": 2.1, "mean_absolute_difference_in_changes_between_members_as_percent_of_their_mean_size": 53.0}, "CCSD(T) against ωB97M-V": {"on_each_member's_sign": {"agree": 3, "disagree": 0}, "on_each_pair's_order": {"agree": 3, "disagree": 0}, "mean_difference": -1.77, "mean_absolute_difference_as_percent_of_the_mean_size": 1.8, "mean_absolute_difference_in_changes_between_members_as_percent_of_their_mean_size": 49.9}}}, {"quantity": "the length of the bond that breaks, in Å", "methods_and_checks": ["Relaxed in PBE0-D3(BJ), in the DFT code. On 33 measured gas-phase bond lengths, PBE0-D3(BJ) is off by a mean of 0.009 Å (0.5%), and passes the marks that were set beforehand."], "members": [{"member": "ScCp2F", "PBE0-D3(BJ)": 1.87}, {"member": "YCp2F", "PBE0-D3(BJ)": 2.009}, {"member": "LaCp2F", "PBE0-D3(BJ)": 2.117}]}]}